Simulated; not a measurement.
{"formula": "YZr2Ga4", "space_group": "I4/mmm", "property": "orbital make-up of the electronic states", "method": {"name": "r²SCAN, with Löwdin's projections of the states", "program": "our DFT code", "known_error": "In our tests on 61 crystals, our DFT code and VASP agreed within 0.05 eV on a centre and 1 point on a share nine times in ten, but another choice of orbitals often changes a share by 10 to 60% of itself, and typically moves a centre by 0.1 eV, or by 0.3 for an early metal's d and 0.7 for a metal's p."}, "notes": ["Our DFT code projects the states on free atoms' orbitals, made orthogonal by Löwdin's method, and our own script averages over energy, so counts and shares are approximate.", "A shell's centre is the mean energy of the middle 80% of its filled states, over all its element's atoms, and its marks are the means around their 10% and 90% points. Its count includes its share of the bonds, so a formally empty shell has one too.", "Energies are from the Fermi level, and states are counted down to −17 eV. A shell may have gaps between its marks, so its centre is a mean and needn't be a level. Weight in a distant band can pull a mark far out, and the centre too.", "Densities of states are of both spins, and are converged to about 5%, except beside narrow peaks and in dips. Those at the Fermi level are averaged over about 0.1 eV, so beside a steep edge they take in its tail.", "The rest of the states lies in shells that aren't named, such as most elements' outer s, or in no orbital, as between the atoms. Most metals' empty p shells aren't projected on, so their neighbours' counts and shares take in part of that weight.", "The d shell of Y is wide enough to take in part of the neighbours' states, so its weight in the filled states and at the Fermi level can be too high."], "values": {"filled_shells": {"Y 4d": {"electrons_per_atom": 2.0, "centre_eV": -1.73, "lower_mark_eV": -6.4, "upper_mark_eV": -0.2}, "Zr 4d": {"electrons_per_atom": 3.1, "centre_eV": -1.73, "lower_mark_eV": -5.4, "upper_mark_eV": -0.2}, "Ga 4s": {"electrons_per_atom": 1.1, "centre_eV": -6.53, "lower_mark_eV": -8.9, "upper_mark_eV": -3.0}, "Ga 4p": {"electrons_per_atom": 2.2, "centre_eV": -2.63, "lower_mark_eV": -6.8, "upper_mark_eV": -0.6}}, "states_at_the_fermi_level_per_eV_per_atom": 0.72, "mean_states_per_eV_per_atom_in_ranges_from_the_fermi_level": {"−1.5 to 0 eV": 0.66, "−0.3 to 0 eV": 0.94, "0 to 0.3 eV": 0.64, "0 to 1.5 eV": 0.42}, "shares_at_the_fermi_level_percent": {"Zr 4d": 56, "Ga 4p": 20, "Y 4d": 19, "Ga 4s": 1, "the rest": 4}, "states_at_the_fermi_level_per_eV_per_atom_of_its_element": {"Y 4d": 0.93, "Zr 4d": 1.4, "Ga 4s": 0.017, "Ga 4p": 0.26}}, "structure": {"cell": {"a": 6.846, "c": 5.941}, "sites": [["Y", "2a", 0, 0, 0], ["Zr", "4d", 0, 0.5, 0.25], ["Ga", "8h", 0.308, 0.308, 0]], "relaxed_in": "r²SCAN", "starting_structure": "a calculated one from the Alexandria database"}, "ground_state": {"method": "r²SCAN", "program": "our DFT code", "energy_above_hull_meV_per_atom": 123, "magnetic_order": "none"}, "notes_on_the_results": {"notes": ["Within 1.5 eV of the Fermi level the density of states, per eV and atom and averaged over about 0.1 eV, is highest (0.98) at −0.20 eV. It stays above half of that from −0.88 to +0.38 eV. Within 1.5 eV of the Fermi level it is lowest (0.29) at +0.80 eV."]}, "run_times": {"this_property": ["Our DFT code, r²SCAN single point with density of states (7 atoms, 8×8×8 k-mesh, 15×15×15 k-mesh for the density of states): 17 s on 16 vCPUs (Intel Xeon)."]}}